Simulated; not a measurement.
{"series": "added F (1 for each (1×1) cell), on bare B2 (110) faces of the class: metal", "what_changes": "the material, and with it the slab's cell and thickness", "about": "These values are gathered from the members' own records, and the series may have further members that aren't given here. A pair of members is compared in the methods that have both. The methods disagree on it if two put it in opposite orders, each by more than any stated margin, and it's otherwise too close to tell if one is within that margin. Signs are counted likewise. A percentage is null where the mean size is within the margin. Agreement between methods doesn't show that they're right.", "quantities": [{"quantity": "the mean energy of 1/2 F₂(g) → F(surface), in eV", "methods_and_checks": ["r²SCAN+rVV10, on the lowest structures that a search on learned potentials and DFT's relaxations found. A mean or a change counts from the starting surface. RPBE and rev-vdW-DF2 are single points on the r²SCAN+rVV10 structures and lattice, and of those only rev-vdW-DF2 has dispersion. The cell keeps the untreated lattice, so a modified layer can be strained. Energies have no zero-point, thermal or spin–orbit terms, and none is a barrier. Against measurements, r²SCAN+rVV10 overbound atoms on metals by a mean 12% of their bonds (28% for halogens), where RPBE erred by 5%, and its shifts of levels were off by 38%. Both missed our marks."], "members": [{"member": "bare NiAl(110), at 8.7 per nm²", "note": "Back bonds broken in the cell: 33. Added atoms that lie beneath a neighbour: 0. Atoms other than H, N, O, S and halogens that lie over 1.2 Å from the starting places that they best match: 4 Al (up to 4.9 Å; 4 lifted by over 1.5 Å, and at most 3.8) and 4 Ni (up to 2.8 Å). With so many moved, another matching of the atoms could give far fewer broken and new bonds. New bonds among the surface's own atoms: 15 Ni–Ni and 8 Al–Ni.", "r²SCAN+rVV10": -4.36, "RPBE": -3.81, "rev-vdW-DF2": -4.18}, {"member": "bare RuAl(110), at 8.0 per nm²", "note": "Back bonds broken in the cell: 28. Added atoms that lie beneath a neighbour: 0. Atoms other than H, N, O, S and halogens that lie over 1.2 Å from the starting places that they best match: 4 Al (up to 2.5 Å; 4 lifted by over 1.5 Å, and at most 1.7) and 4 Ru (up to 2.4 Å). With so many moved, another matching of the atoms could give far fewer broken and new bonds. New bonds among the surface's own atoms: 16 Ru–Ru. Its own record lists a doubt.", "r²SCAN+rVV10": -4.26, "RPBE": -3.7, "rev-vdW-DF2": -4.09}], "agreement": {"margin": 0.03, "all methods": {"on_each_member's_sign": {"agree": 2, "disagree": 0}, "on_each_pair's_order": {"agree": 1, "disagree": 0}}, "RPBE against r²SCAN+rVV10": {"on_each_member's_sign": {"agree": 2, "disagree": 0}, "on_each_pair's_order": {"agree": 1, "disagree": 0}, "mean_difference": 0.555, "mean_absolute_difference_as_percent_of_the_mean_size": 12.9, "mean_absolute_difference_in_changes_between_members_as_percent_of_their_mean_size": 10.0}, "rev-vdW-DF2 against r²SCAN+rVV10": {"on_each_member's_sign": {"agree": 2, "disagree": 0}, "on_each_pair's_order": {"agree": 1, "disagree": 0}, "mean_difference": 0.175, "mean_absolute_difference_as_percent_of_the_mean_size": 4.1, "mean_absolute_difference_in_changes_between_members_as_percent_of_their_mean_size": 10.0}}}, {"quantity": "the change of the work function, in eV", "methods_and_checks": ["r²SCAN+rVV10, on the lowest structures that a search on learned potentials and DFT's relaxations found. A mean or a change counts from the starting surface. RPBE and rev-vdW-DF2 are single points on the r²SCAN+rVV10 structures and lattice, and of those only rev-vdW-DF2 has dispersion. The cell keeps the untreated lattice, so a modified layer can be strained. Energies have no zero-point, thermal or spin–orbit terms, and none is a barrier. Against measurements, r²SCAN+rVV10 overbound atoms on metals by a mean 12% of their bonds (28% for halogens), where RPBE erred by 5%, and its shifts of levels were off by 38%. Both missed our marks. A rebuilt layer's shift of levels depends on the structure that its search ended in, which all the methods share. In 76 such layers a second search moved it by a mean 22% (0.24 eV) in r²SCAN+rVV10, and by up to 2 eV, with a change of sign. It moved 78 plain overlayers' shifts by a mean 4%, and seven of those by 0.05 to 0.5 eV."], "members": [{"member": "bare NiAl(110), at 8.7 per nm²", "r²SCAN+rVV10": -0.21, "RPBE": -0.13, "rev-vdW-DF2": -0.11}, {"member": "bare RuAl(110), at 8.0 per nm²", "note": "Its own record lists a doubt.", "r²SCAN+rVV10": -0.41, "RPBE": -0.33, "rev-vdW-DF2": -0.33}], "agreement": {"margin": 0.03, "all methods": {"on_each_member's_sign": {"agree": 2, "disagree": 0}, "on_each_pair's_order": {"agree": 1, "disagree": 0}}, "RPBE against r²SCAN+rVV10": {"on_each_member's_sign": {"agree": 2, "disagree": 0}, "on_each_pair's_order": {"agree": 1, "disagree": 0}, "mean_difference": 0.08, "mean_absolute_difference_as_percent_of_the_mean_size": 25.8, "mean_absolute_difference_in_changes_between_members_as_percent_of_their_mean_size": 0.0}, "rev-vdW-DF2 against r²SCAN+rVV10": {"on_each_member's_sign": {"agree": 2, "disagree": 0}, "on_each_pair's_order": {"agree": 1, "disagree": 0}, "mean_difference": 0.09, "mean_absolute_difference_as_percent_of_the_mean_size": 29.0, "mean_absolute_difference_in_changes_between_members_as_percent_of_their_mean_size": 10.0}}}]}